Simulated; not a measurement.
{"formula": "Cs2MgZn3F12", "space_group": "R-3m", "property": "magnetic ordering temperature, exchange couplings and magnons", "method": {"name": "r²SCAN linear response, with a classical Monte Carlo", "program": "The DFT code and UppASD 6.0.2", "known_error": "Our tests had too few crystals with such spins to give its error, but a weak ferromagnet's temperature can be over ten times too high."}, "notes": ["These values belong to the calculated collinear order, which may well not be the real one, and another order would have others.", "The spins are turned slightly, with all the electrons free to relax, and the energy is mapped on E = −Σ J e·e over pairs of unit vectors, so a positive J favours parallel spins.", "The response is on a k-mesh of 343 points, with 192 empty bands and a smearing of 0.1 eV.", "The Curie–Weiss temperature is much rougher than an ordering temperature, and can have the wrong sign where couplings compete.", "An element's sites are numbered as they come in the structure.", "The remaining notes are on the crystal's structure and ground state.", "Without a U, r²SCAN can turn an insulating oxide or halide with moments into a metal.", "r²SCAN can give a metal moments that are too large, or that the real one lacks, and can choose the wrong order."], "caution": "Some of these results are doubtful; see the notes after them.", "values": {"curie_temperature_K": null}, "structure": {"cell": {"a": 7.335, "c": 17.552}, "sites": [["Cs", "6c", 0, 0, 0.3745], ["Mg", "3a", 0, 0, 0], ["Zn", "9d", 0.5, 0, 0.5], ["F", "18h", 0.1289, 0.8711, 0.1883], ["F", "18h", 0.1309, 0.8691, 0.9393]], "relaxed_in": "r²SCAN", "starting_structure": "a calculated one from the Alexandria database"}, "ground_state": {"method": "r²SCAN", "program": "dft", "energy_above_hull_meV_per_atom": 5, "magnetic_order": "ferromagnetic"}, "notes_on_the_results": {"notes": ["None of the figures below is given as a value, since its spins lie on molecules or small clusters, whose atoms turn together, and the model takes each atom for a spin of its own.", "An oxide or a halide without a gap is often a false metal, whose couplings can be far from the real crystal's.", "In this calculation it is a metal. Its spins are Zn 0.49 and F1 0.09 μB, with what they induce around them. The moment on F2 (0.10 μB) counts as induced, and not as a spin.", "The chief couplings in meV, each with the first atom's number of such neighbours: Zn–F1 +27.4 (4 at 1.96 Å), −1.6 (2 at 3.77 Å); F1–F1 −0.6 (2 at 2.71 Å), −2.9 (2 at 2.84 Å), +7.9 (2 at 3.92 Å); Zn–Zn +5.5 (4 at 3.67 Å), +2.0 (4 at 6.22 Å).", "All of one atom's couplings add up to: Zn +135, F1 +61.7 meV. The model fades them out between 7 and 14 Å, and each sum is of the faded ones, though the chief couplings are given whole.", "In the model this order is stable against every small turn, so no spiral, canting or other order lies lower.", "In a classical Monte Carlo (UppASD) it orders at 188 K, against 365 K in mean field. Moments this small change their size as they turn, which the model leaves out, so the temperatures may be wrong by a factor of two or more. The Curie–Weiss temperature is +236 K.", "Magnons, by UppASD's linear spin-wave theory without anisotropy: their band is 1940 meV wide, and the stiffness D of ħω = Dq² is 629 meV Å², the geometric mean of three principal values that run from 410 to 780. That is an exchange stiffness A of 1.8 pJ/m. The higher magnons would be broadened by the electrons' spin flips. The model holds these small moments at a fixed size, so its magnons may be far off.", "The remaining notes are on the crystal's structure and ground state.", "The ground state's Fermi level lies about 0.5 eV below a gap of about 6.0 eV, with 2 holes between them for every 18 atoms."]}, "run_times": {"this_property": ["r²SCAN single point (18 atoms, 4×4×4 k-mesh, spin-polarised, light settings): 13 s on 4 vCPUs (Intel Xeon).", "r²SCAN single point with exchange couplings (18 atoms, 7×7×7 k-mesh, spin-polarised): 46 min on 16 vCPUs (Intel Xeon).", "UppASD, classical Heisenberg Monte Carlo temperature scan with the model's ground state and spin waves (9 spins and 1,713 couplings per cell, supercells of some thousands of spins): 20 s on 16 vCPUs (AMD EPYC).", "Together these used 12 vCPU-hours."]}}